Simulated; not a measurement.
{"formula": "AuP", "space_group": "Imma", "property": "band gap", "method": {"name": "HSE06, without phonons or spin–orbit coupling, but for the values that name the coupling", "program": "dft", "known_error": "In our tests on 150 semiconductors to which it gave 1 to 4 eV, HSE06 missed the measured gap by 0.3 eV on average, and was up to about 1 eV too narrow in ionic ones."}, "notes": ["HSE06's band edges were sought on its k-mesh, at points where the ground state's bands lie at or near their edges, and where its own levels pointed to a narrower gap. So a place that symmetry doesn't fix is usually taken from those bands, and is only rough.", "The change that spin–orbit coupling makes to the gap is from HSE06 made self-consistent with it.", "In our tests on 16 gaps under 4 eV, HSE06 with the coupling was 0.2 eV narrower than measured on average, and it can be 1 eV narrower in an ionic crystal.", "Coordinates of k are in the reciprocal axes of the conventional cell."], "structure": {"cell": {"a": 3.28, "b": 8.631, "c": 6.446}, "sites": [["Au", "4a", 0, 0, 0], ["P", "4e", 0, 0.25, 0.136]], "relaxed_in": "r²SCAN", "starting_structure": "a calculated one from the Alexandria database"}, "values": {"band_gap_eV": 1.14, "gap_type": "indirect", "valence_top_at": "near k = (0.05, 1, 0)", "conduction_bottom_at": "near k = (0.42, 0, 0)", "least_direct_gap_eV": 1.29, "least_direct_gap_at": "near k = (0.42, 0, 0)", "band_gap_with_spin_orbit_eV": 1.19, "gap_type_with_spin_orbit": "indirect, but nearly direct", "least_direct_gap_with_spin_orbit_eV": 1.2}, "ground_state": {"method": "r²SCAN", "program": "dft", "energy_above_hull_meV_per_atom": 0, "band_gap_eV": 0.75, "band_gap_with_spin_orbit_eV": 0.79, "magnetic_order": "none"}, "run_times": {"this_property": ["HSE06 single point with band energies, 2 runs (4 atoms, bands at 3 k-points): 5 s (45 k-points) and 14 s (256 k-points) on 16 vCPUs (AMD EPYC).", "HSE06+SOC single point with band energies (4 atoms, 45 k-points, bands at 3 k-points): 26 s on 16 vCPUs (AMD EPYC).", "Together these used 12 vCPU-minutes."]}}